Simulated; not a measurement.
{"formula": "Ba2Cu3F10", "space_group": "C2/m", "property": "Bader charges", "method": {"name": "r²SCAN+U (U = 3 eV on Cu), with Bader's analysis of the density", "program": "our DFT code", "known_error": "In our tests on over 100 crystals, our DFT code's and VASP's mean charges of an element differed by 0.01 e in the median, and by about 0.3 e at most, in perchlorates, where our DFT code's match a calculation with all the electrons."}, "notes": ["Sites are numbered by element in the order of the structure's list, and are given only where an element's atoms differ by 0.05 e or more.", "A Bader charge is not an oxidation state: in a salt it's usually smaller, and in an alloy it also counts how the atoms share the space.", "Our own script averages the atoms' charges, and gives any maximum of the density on a bond between two like atoms of a non-metal or metalloid to those atoms.", "The remaining notes are on the crystal's structure and ground state.", "In our tests on five chlorides and bromides, the gap in r²SCAN with a U was up to 1.5 eV too narrow. We have tested no fluoride, whose gap may be several eV too narrow.", "r²SCAN+U can choose the wrong magnetic order, or give one to a crystal that really has none."], "values": {"mean_charges_e": {"Ba": 1.74, "Cu": 1.45, "F": -0.78}, "charges_of_unlike_sites_e": {"F1": -0.81, "F2": -0.8, "F3": -0.78, "F4": -0.77, "F5": -0.77, "F6": -0.75, "F7": -0.77, "F8": -0.81}, "mean_basin_volumes_Å3": {"Ba": 22.7, "Cu": 8.7, "F": 13.0}}, "structure": {"cell": {"a": 18.376, "b": 6.197, "c": 7.703, "beta": 113.14}, "sites": [["Ba", "4i", 0.1138, 0, 0.7123], ["Ba", "4i", 0.2131, 0, 0.3094], ["Cu", "4g", 0, 0.2395, 0], ["Cu", "4i", 0.3261, 0, 0.9899], ["Cu", "4i", 0.4234, 0, 0.5396], ["F", "4e", 0.25, 0.25, 0], ["F", "4h", 0, 0.2709, 0.5], ["F", "4i", 0.0264, 0, 0.2008], ["F", "4i", 0.2724, 0, 0.731], ["F", "4i", 0.3696, 0, 0.2595], ["F", "4i", 0.4719, 0, 0.8056], ["F", "8j", 0.1052, 0.2351, 0.0134], ["F", "8j", 0.1566, 0.26, 0.4894]], "relaxed_in": "r²SCAN+U (U = 3 eV on Cu)", "starting_structure": "a calculated one from the Alexandria database"}, "ground_state": {"method": "r²SCAN+U", "program": "our DFT code", "energy_above_hull_meV_per_atom": 21, "magnetic_order": "antiferromagnetic"}, "run_times": {"this_property": ["Our DFT code, r²SCAN+U single point with Bader charges (60 atoms, 60 k-points, spin-polarised): 3.5 min on 16 vCPUs (AMD EPYC)."]}}